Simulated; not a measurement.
{"formula": "Tl2HgSiS4", "space_group": "I-42m", "property": "relaxed structure and formation energy", "method": {"name": "r²SCAN+rVV10", "program": "our DFT code"}, "notes": ["A learned potential took the relaxation's first steps, and DFT finished it. No distortion of lower symmetry was looked for, except any that an order of spins or orbitals brings, so the crystal may be unstable against one.", "The values with spin–orbit coupling rest on a further run, with no atom moved. All the others leave it out. In our tests on six compounds, our DFT code and VASP differed by 0.01 eV per atom on average in the coupling's effect on the formation energy.", "The hull is built from a list of measured and predicted phases of these elements, in the same method. Most of those were relaxed by a learned potential and then loosely by DFT, which in a few left the potential's cell as it was.", "Without spin–orbit coupling, which lowers free atoms of Tl, Pb, Bi and Po, the cohesive energy is too high.", "Our list of phases has no other structure of this formula, so none was compared.", "The gap in r²SCAN+rVV10 is typically 20 to 30% too narrow, by our tests.", "With spin–orbit coupling a gap in r²SCAN+rVV10 is usually too narrow, so it needn't be nearer the real one than the gap without."], "structure": {"cell": {"a": 7.706, "c": 6.526}, "sites": [["Tl", "4c", 0, 0.5, 0], ["Hg", "2a", 0, 0, 0], ["Si", "2b", 0, 0, 0.5], ["S", "8i", 0.1566, 0.1566, 0.2997]], "relaxed_in": "r²SCAN+rVV10", "before_relaxation": {"source": "a calculated one, made by putting other elements into a structure from the Materials Project or the Crystallography Open Database and relaxing it with the learned potential PET-OMat", "space_group": "I-42m", "cell": {"a": 7.92, "c": 6.642}, "sites": [["Tl", "4c", 0, 0.5, 0], ["Hg", "2a", 0, 0, 0], ["Si", "2b", 0, 0, 0.5], ["S", "8i", 0.1529, 0.1529, 0.3008]]}}, "values": {"formation_energy_eV_per_atom": -0.556, "energy_above_hull_meV_per_atom": 23, "cohesive_energy_eV_per_atom": 3.38, "band_gap_eV": 1.42, "gap_is_direct": false, "least_direct_gap_eV": 1.43, "density_g_per_cm3": 6.56, "volume_Å3_per_atom": 24.22, "magnetic_order": "none", "formation_energy_with_spin_orbit_eV_per_atom": -0.519, "band_gap_with_spin_orbit_eV": 1.18, "least_direct_gap_with_spin_orbit_eV": 1.2, "dimensions_of_bonding": 3, "is_polar": false, "nearest_neighbours_Å": {"Si–S": 2.15, "Hg–S": 2.6, "Tl–S": 3.19}, "neighbours": {"Tl": "8 S (4 at 3.19 and 4 at 3.51 Å) and 2 Tl at 3.26 Å", "Hg": "4 S at 2.60 Å [HgS₄, with angles of 82 and 125°]", "Si": "4 S at 2.15 Å [SiS₄ tetrahedron, angles 105 to 112°]", "S": "1 Si at 2.15 Å, 1 Hg at 2.60 Å (Si–S–Hg 86°) and 4 Tl (2 at 3.19 and 2 at 3.51 Å)"}, "shortest_distances_of_other_pairs_Å": {"Hg–Si": 3.26, "Tl–Hg": 3.85, "Tl–Si": 3.85}, "lowest_mixture_of_other_formulas": [{"formula": "Tl2SiS3", "space_group": "P-1", "share_of_atoms": 0.75, "formation_energy_eV_per_atom": -0.691, "structure_is_from": "the Materials Project"}, {"formula": "HgS", "space_group": "P3_221", "share_of_atoms": 0.25, "formation_energy_eV_per_atom": -0.242, "structure_is_from": "the Materials Project"}], "energy_above_that_mixture_meV_per_atom": 23}, "notes_on_the_results": {"notes": ["Through its 8 S, Tl shares faces with 2 Tl, edges with 4 Tl, 2 Hg and 2 Si, and corners with 8 Tl, 4 Hg and 4 Si. Through its 4 S, Hg shares edges with 4 Tl and 2 Si, and corners with 8 Tl. Through its 4 S, Si shares edges with 4 Tl and 2 Hg, and corners with 8 Tl.", "The formation energy is relative to hcp Tl, solid Hg, diamond Si and orthorhombic S₈.", "No moments survive from a start with parallel spins.", "The band gap is indirect, from a point near k = (0, 0, 0.83) to the zone-boundary point k = (1, 0, 0). At their nearest, the two edges' k-points lie 0.16 Å⁻¹ apart. The least direct gap lies at the zone-boundary point k = (1, 0, 0). Here k is in the reciprocal axes of the conventional cell."], "on_the_method": {"known_error": "On compounds with a large volume per atom in our tests, it missed measured formation enthalpies by 0.06 eV per atom and volumes by 1.7% on average. Its competing phases and elements may have used any of our builds. Put on one zero, their energies agreed within 0.13 meV per atom in nine of ten, but about one magnetic run in fifty ended in another state."}}, "run_times": {"relaxation_and_ground_state": ["The learned potential PET-MAD, first guess at the structure, which DFT may not use (8 atoms): 12 s on 4 vCPUs (AMD EPYC).", "Our DFT code, r²SCAN+rVV10 single point, 2 runs (8 atoms): 3 s (3×3×3 k-mesh) and 10 s (45 k-points, spin-polarised) on 4 vCPUs.", "Our DFT code, r²SCAN+rVV10 relaxation (8 atoms, 45 k-points, 6 steps): 8 s on 4 vCPUs (AMD EPYC).", "Our DFT code, r²SCAN+rVV10 relaxation (8 atoms, 192 k-points, 4 steps): 16 s on 16 vCPUs (Intel Xeon).", "Our DFT code, r²SCAN+rVV10 single point with band energies, 2 runs (8 atoms, 45 k-points): 5 s (bands at 16 k-points) and 10 s (bands at 36 k-points) on 4 vCPUs (AMD EPYC).", "Our DFT code, r²SCAN+rVV10+SOC single point with band energies (8 atoms, 3×3×3 k-mesh, bands at 9 k-points): 9 s on 4 vCPUs (AMD EPYC).", "Our DFT code, r²SCAN+rVV10+SOC single point with band energies (8 atoms, 3×3×3 k-mesh, with a search for the band edges over many further k-points): 4 s on 16 vCPUs (AMD EPYC).", "Together these used 9.1 vCPU-minutes."]}}